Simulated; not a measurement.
{"formula": "CaHfO3", "space_group": "R-3", "property": "phonon spectrum", "method": {"name": "harmonic phonons by finite displacements in r²SCAN", "program": "The DFT code for the forces and phonopy 4.13 for the interpolation, with our own scripts for the force constants and sums", "known_error": "In our tests of r²SCAN on insulators without moments, the highest optical frequency at Γ, without any longitudinal shift, was typically 1.3% from the measured one (91 crystals) and the entropy at 298 K 1.2% (62), with nine in ten within about 6 and 4%, but one soft polar mode was 30% too low."}, "notes": ["The force constants are from frozen waves at 4 distinct wavevectors, on a superlattice that is at least 11 Å across.", "The LO–TO splitting is from Born charges and ε∞ found by perturbation theory with r²SCAN.", "The optical frequencies at Γ are without the shift of the longitudinal modes.", "The sums over the modes are given whether or not the crystal survives to each temperature, and leave out anharmonicity and thermal expansion.", "An instability between the calculated wavevectors could be missed, as could a weak one to a uniform strain.", "The Debye temperature is that of a Debye spectrum with the same mean frequency, and can lie far from the usual one, which rests on the sound waves.", "The dispersion's lines are in the reciprocal axes of the conventional cell, and run from Γ up to the wave that doubles the primitive cell. A point with * is interpolated, which is least sure for the lowest branches, and can make a real mode imaginary. At ζ = 0 the longitudinal modes have their shift for that direction.", "Wavevectors q are in the reciprocal axes of the conventional cell.", "The values leave out spin–orbit coupling.", "The remaining notes are on the crystal's structure and ground state.", "The gap in r²SCAN is typically 20 to 30% too narrow, by our tests."], "caution": "The crystal's structure or ground state is in some doubt; see the notes after the results.", "structure": {"cell": {"a": 5.541, "c": 15.222}, "sites": [["Ca", "6c", 0, 0, 0.1382], ["Hf", "6c", 0, 0, 0.3495], ["O", "18f", 0.0204, 0.3912, 0.9235]], "relaxed_in": "r²SCAN", "starting_structure": "a calculated one from the Open Quantum Materials Database"}, "values": {"has_imaginary_modes": false, "highest_frequency_cm-1": 686, "optical_frequencies_at_gamma_cm-1": [124, 197, 197, 200, 200, 227, 239, 240, 240, 277, 277, 301, 301, 307, 310, 398, 398, 416, 457, 457, 472, 495, 495, 558, 558, 655, 666], "highest_longitudinal_frequency_at_gamma_cm-1": 686, "frequencies_at_zone_boundary_cm-1": {"q = (1/2, 0, 1/2)": [68, 93, 96, 124, 138, 153, 186, 213, 218, 234, 246, 259, 265, 278, 289, 293, 332, 368, 400, 425, 429, 452, 457, 478, 506, 547, 589, 612, 674, 676], "q = (0, 0, 3/2)": [76, 76, 106, 118, 146, 146, 201, 218, 218, 261, 261, 264, 277, 277, 288, 303, 303, 343, 376, 376, 467, 467, 481, 502, 502, 554, 554, 586, 664, 686], "q = (0, 1/2, 1)": [78, 96, 108, 128, 141, 157, 174, 179, 194, 221, 250, 251, 279, 296, 304, 310, 332, 354, 404, 415, 426, 445, 472, 493, 521, 546, 557, 609, 670, 671]}, "dispersion_cm-1": {"(ζ, 0, 0)": {"ζ = 0": [0, 0, 0, 124, 197, 197, 200, 200, 227, 239, 240, 240, 277, 277, 301, 307, 310, 359, 398, 416, 457, 457, 465, 472, 495, 558, 558, 655, 666, 674], "ζ = 3/4*": [65, 87, 106, 114, 148, 167, 177, 202, 214, 243, 249, 264, 274, 288, 293, 305, 322, 351, 386, 410, 445, 458, 474, 492, 515, 534, 563, 613, 660, 682], "ζ = 3/2": [78, 96, 108, 128, 141, 157, 174, 179, 194, 221, 250, 251, 279, 296, 304, 310, 332, 354, 404, 415, 426, 445, 472, 493, 521, 546, 557, 609, 670, 671]}, "(ζ, ζ, 0)": {"ζ = 0": [0, 0, 0, 124, 197, 197, 200, 200, 227, 239, 240, 240, 277, 277, 301, 307, 310, 359, 398, 416, 457, 457, 465, 472, 495, 558, 558, 655, 666, 674], "ζ = 1/3*": [90, 98, 101, 118, 130, 140, 176, 194, 213, 238, 246, 264, 277, 283, 297, 308, 338, 354, 403, 416, 431, 449, 451, 470, 515, 550, 589, 602, 672, 677], "ζ = 1/2": [78, 96, 108, 128, 141, 157, 174, 179, 194, 221, 250, 251, 279, 296, 304, 310, 332, 354, 404, 415, 426, 445, 472, 493, 521, 546, 557, 609, 670, 671]}, "(0, 0, ζ)": {"ζ = 0": [0, 0, 0, 124, 197, 197, 200, 200, 227, 240, 240, 277, 277, 290, 301, 301, 307, 314, 398, 398, 457, 457, 472, 495, 495, 558, 558, 601, 655, 686], "ζ = 3/4*": [51, 51, 81, 121, 166, 166, 210, 212, 212, 258, 258, 273, 273, 273, 300, 303, 303, 332, 385, 385, 464, 464, 477, 499, 499, 556, 556, 593, 660, 686], "ζ = 3/2": [76, 76, 106, 118, 146, 146, 201, 218, 218, 261, 261, 264, 277, 277, 288, 303, 303, 343, 376, 376, 467, 467, 481, 502, 502, 554, 554, 586, 664, 686]}}, "density_of_states": {"bin_width_cm-1": 40, "percent_of_modes": [0, 3, 8, 7, 7, 8, 11, 11, 5, 3, 7, 9, 5, 4, 3, 3, 6, 1]}, "mean_frequency_cm-1": 336, "mean_frequency_by_element_cm-1": {"Ca": 230, "Hf": 164, "O": 429}, "debye_temperature_of_the_mean_frequency_K": 645, "widest_gap_cm-1": 7, "branch_groups": [{"branches": 18, "range_cm-1": [0, 369], "kinetic_energy_percent": {"O": 36, "Ca": 32, "Hf": 31}}, {"branches": 12, "range_cm-1": [376, 686], "kinetic_energy_percent": {"O": 96}}], "zero_point_energy_meV_per_atom": 62.6, "vibrational_free_energy_meV_per_atom": {"50 K": 62, "100 K": 61, "200 K": 52, "298 K": 35, "600 K": -54, "1000 K": -227}, "vibrational_entropy_J_per_K_mol_atoms": {"50 K": 1.2, "100 K": 4.7, "200 K": 12.9, "298 K": 20.0, "600 K": 35.2, "1000 K": 47.4}, "isochoric_heat_capacity_J_per_K_mol_atoms": {"50 K": 2.8, "100 K": 7.9, "200 K": 15.7, "298 K": 19.6, "600 K": 23.4, "1000 K": 24.3}, "isochoric_specific_heat_at_298_K_J_per_g_K": 0.368, "mean_on_site_force_constant_N_per_m": {"Ca": 140, "Hf": 402, "O": 194}, "rms_displacement_along_one_axis_at_298_K_Å": {"Ca": 0.078, "Hf": 0.061, "O": 0.079}, "rms_displacement_along_one_axis_at_0_K_Å": {"Ca": 0.046, "Hf": 0.028, "O": 0.055}, "rms_displacement_by_axis_at_298_K_Å": {"Ca": {"c": 0.078, "perpendicular to c": 0.078}, "Hf": {"c": 0.066, "perpendicular to c": 0.059}, "O": {"c": 0.081, "perpendicular to c": 0.078}}}, "measured": ["Measured on CaHfO3 (Pnma): standard entropy 100.5 J/(mol K) (298 K).", "Measured on CaHfO3 (Pnma): standard entropy 100.5 J/(mol K), or 20.1 J/(K·mol of atoms) (298 K)."], "ground_state": {"method": "r²SCAN", "program": "dft", "energy_above_hull_meV_per_atom": 31, "magnetic_order": "none"}, "notes_on_the_results": {"notes": ["The zone's boundary is listed only where a wave doubles the cell. The softest mode there has 71% of its kinetic energy on Hf and 19% on O, and moves the atoms mostly perpendicular to c. O moves furthest.", "The remaining notes are on the crystal's structure and ground state.", "The crystal lies 31 meV per atom above another structure of this formula, one from the Materials Project in space group Pnma."]}, "run_times": {"this_property": ["r²SCAN single point, 48 runs: from 11 s (10 atoms, 4×4×4 k-mesh) to 38 s (20 atoms, 32 k-points) on 4 vCPUs (AMD EPYC), summing to 20 min.", "r²SCAN DFPT permittivity and Born charges with their ground state (10 atoms, 4×4×4 k-mesh, further k-points of its own for the field's response): 6 s on 16 vCPUs (AMD EPYC).", "phonopy, phonon spectrum and thermal properties from given force constants (10 atoms): 4 s on 4 vCPUs (AMD EPYC).", "phonopy, phonon density of states from given force constants (10 atoms): 2 s on 4 vCPUs (AMD EPYC).", "phonopy, phonon dispersion from given force constants (10 atoms): 1 s on 4 vCPUs (AMD EPYC).", "Together these used 81 vCPU-minutes."]}}